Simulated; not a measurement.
{"fragment": "SiH2F", "formula": "SiH2F", "face": "Pt(111)", "about": "Part of a network of reactions for the thermal atomic layer deposition of Pt on itself. The slab was cut from the crystal at rev-vdW-DF2's lattice (a = 3.954 Å), and is 6.8 Å thick, with its lowest 50% of atoms held. In rev-vdW-DF2's tests of this slab with Cl, CO and an adatom, a finer k-mesh than the energies' moved an energy of adsorption by up to 0.02 eV (1.5%), a wider cell (where the site was the same) by 0.03 eV (1.7%), and more held layers by 0.04 eV (2.7%), where the percentages are of those energies' mean size.", "method": "Plane-wave PAW DFT. rev-vdW-DF2 made the structures and vibrations, from starts that learned potentials proposed, and r²SCAN+rVV10, optB88-vdW and RPBE are single points on those structures. optB88-vdW is close kin to rev-vdW-DF2, so their agreement shows little, and RPBE has no dispersion, so it binds large fragments too weakly. A star marks what is adsorbed. Each fragment is alone in its cell on a clean face, where a film that grows is crowded and rough. Energies are electronic, with no zero-point energy unless they say so. The slab is Pt76, with its lowest 38 atoms held, in a cell of 1.29 nm² by 22.5 Å, with a dipole correction. Its k-mesh is 2×2 shifted for structures and 3×3 shifted for energies, which are extrapolated from a Gaussian smearing of 0.2 eV. Each energy had a search for lower electronic states. rev-vdW-DF2's also tested for a magnet, and the other methods have spin only where it found one. Free molecules and solids were relaxed in rev-vdW-DF2 too, in cells and meshes of their own, and each method has one cutoff for them and the slab. Atoms count as bonded within 1.22 times the sum of their covalent radii plus 0.1 Å, and hollows of different stacking aren't told apart. Wavenumbers are with the slab held still, so by the reduced mass the stretch of a bond to one of its atoms is too low, by up to about half where that atom is much the lighter.", "search": "The learned potential PET-MAD relaxed 40 starts, which were made by docking it at random sites. It then tried 16 changes to the lowest. Another learned potential relaxed 96 more starts. DFT relaxed 4 of the proposed structures.", "known_errors": ["Against 9 binding energies of H, O and small molecules on Ru, Rh and Ir, derived from measurements, the mean absolute error was 0.33 eV (29% of the mean size) in rev-vdW-DF2, 0.49 (43%) in r²SCAN+rVV10, 0.33 (29%) in optB88-vdW and 0.29 (25%) in RPBE. In rev-vdW-DF2, all of them were too strong. RPBE's error is mostly that of NH₃ and two alkanes, which it binds too weakly or not at all. In rev-vdW-DF2, 7 differences between them of over 0.2 eV (0.61 on average) were 25% off, and 100% had the right sign. So rev-vdW-DF2 missed our pass mark (0.2 eV and 25%, with differences under 50% off and 85% right in sign). Trends between faces are barely tested. No measured case had a halogen, a precursor or a large ligand, or was on Mo or a compound.", "A random 75 early fragments were searched again, about three times as hard and from another seed. In rev-vdW-DF2 that found a state over 0.1 eV lower (3% of a mean formation energy) in 6 of them, by at most 0.8 eV. The larger ones among them had had about 50 to 65 starts on PET-MAD, where later ones have 112."], "first_starts_that_became_something_else_on_PET-MAD": {"SiHF* + H*": 26, "SiF* + 2 H*": 8}, "formation_energy_eV": {"reaction": "HF(g) + SiH4(g) → SiH2F* + 1.5 H2(g)", "rev-vdW-DF2": -2.44, "r²SCAN+rVV10": -2.7, "optB88-vdW": -2.52, "RPBE": -1.81, "range": "0.89 eV, 38% of their mean size (0.26 eV without RPBE)", "signs": "agree"}, "in_rev-vdW-DF2": {"bonded": "Si to 1 Pt", "bonds_to_the_slab_Å": {"Si2–Pt(s)": [2.31]}, "own_bonds_Å": {"F1–Si2": 1.62, "Si2–H3": 1.49, "Si2–H4": 1.49}, "bader_charge_e": 0.56, "bader_charges_e": {"F1": -0.86, "Si2": 2.68, "H3": -0.64, "H4": -0.63}, "work_function_eV": {"clean": 5.95, "with_it": 5.97}, "d_band_centre_of_the_bonded_atoms_when_clean_eV": -2.18, "largest_move_of_a_slab_atom_Å": 0.16, "wavenumbers_cm-1": "24 39 46 162 330 475 701 810 826 905 2127 2140", "structure_Å": "F1 0.00 0.00 3.07; Si2 0.24 -1.48 2.47; H3 1.57 -1.94 2.98; H4 -0.86 -2.34 3.01; Pt(s) 0.20 -1.45 0.16"}, "run_times": ["a search for a fragment's poses with the learned potential PET-MAD (80 atoms): 186 s on 16 vCPUs (AMD EPYC).", "relaxations with a learned potential, and not DFT (80 atoms): 17 s on one shared H100.", "rev-vdW-DF2 relaxation of a slab, 5 runs (76 to 80 atoms): 85 to 142 s each on 16 vCPUs (AMD EPYC, Intel Xeon).", "rev-vdW-DF2 single point on a slab, with a search for lower electronic states, 3 runs (76 to 80 atoms): 46 to 510 s each on 16 vCPUs (AMD EPYC, Intel Xeon).", "r²SCAN+rVV10 single point on a slab, with a search for lower electronic states, 2 runs (76 to 80 atoms): 208 to 491 s each on 16 vCPUs (AMD EPYC, Intel Xeon).", "optB88-vdW single point on a slab, with a search for lower electronic states, 2 runs (76 to 80 atoms): 69 to 71 s each on 16 vCPUs (AMD EPYC).", "RPBE single point on a slab, with a search for lower electronic states, 2 runs (76 to 80 atoms): 78 to 99 s each on 16 vCPUs (AMD EPYC).", "rev-vdW-DF2 force constants of an adsorbate by finite differences in the DFT code (80 atoms): 400 s on 16 vCPUs (AMD EPYC)."]}